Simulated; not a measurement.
{"what": "The passage of one Sb atom through monolayer h-BN with a single B vacancy.", "series": ["Metals through monolayer h-BN with a single B vacancy (the metal changes)", "Sb through openings in monolayer h-BN (the opening changes)"], "method": "Plane-wave PAW DFT in our DFT code, with a smooth cutoff about 510 eV, Gaussian smearing of 0.01 eV, a dipole correction and a search for lower electronic states at each minimum and top. Structures, and every value that names no other method, are from r²SCAN+rVV10 on Γ alone, at its own lattice constant. The values of HSE06+rVV10, rev-vdW-DF2, RPBE are single points at those structures, and not their own minima or saddles. HSE06's rVV10 has our DFT code's own fitted damping. RPBE has no dispersion. The periodic cell is neutral, with one guest, and the sheet free-standing, with no substrate, metal film or field. Energies are static, with no zero-point or thermal terms, and with collinear spin and no spin–orbit coupling.", "search": "The learned potential PET-MAD-S 1.6 proposed the structures: it dropped the atom on up to ten spots of each face (or of one, where they're alike) and put it at 16 random places in the sheet, all within 2.3 Å of the defect's middle, and relaxed 13 ways through, of which 1 had its minima relaxed in DFT. The minima and tops given here were then relaxed in r²SCAN+rVV10, with every atom free and the cell fixed, the tops by a climbing elastic band. The atom was also dropped into the widest channel in r²SCAN+rVV10 itself. The path is the lowest over all those hops, which may be joined through copies by symmetry. Hops that looked far lower than the highest weren't climbed. No path was tried on which the atom stays behind in place of one of the sheet's, so a lower route may exist.", "lab_check": "The barriers are unchecked, as we found no measured one for a metal's passage through a known opening. Against related measurements, mostly on supported sheets or bulk crystals, r²SCAN+rVV10 missed two of our marks. Taking a top under the free atom's energy plus 0.3 eV as passable, it gave 4 of 5 reported outcomes (3 of them inferred with DFT's help), but not the only one that was blocked, Au at bilayer silica. For K on graphene it gave a binding 46% (0.46 eV) stronger, and a height just over 7% lower, than those on graphite, against marks of 25% and 7%. It met our marks on 6 bond lengths in graphene's holes (1.2% off on average; 4 are EXAFS fits of N-doped carbon powders) and on adatoms' sites and magnetism (5 of 6 right, but not Co's site).", "known_errors": "The search can miss a lower path or minimum. A second one, with other random starts and twice the effort, moved 5 of 58 random cases' barriers by over 0.1 eV: one down by 0.4 eV (53%), and four up by 8 to 14%. Another learned potential led DFT to a barrier over 0.1 eV lower in 2 of 27 (by 4 to 5%), and to such a deeper minimum in 1 of 28 (by 7% of its binding). Cells about twice as large moved 10 barriers by 0.05 eV on average (1.5% of their mean, but 45% of the smallest), and their binding energies by up to 7%, though the cases that depend most on the k-mesh weren't among them. In 4 cases VASP, on the same structures, differed by up to 0.02 eV in the barrier (at most 8%) and up to 0.13 eV in the binding energy (29% of that one).", "definitions": "A minimum counts if the guest has pulled none of the sheet's atoms from its place and lies within 3.1 Å of the defect's axis, or else only where no other was found. A landing is the lowest such one that an atom dropped from that side relaxed into, which can lie within the sheet, or at which the proposed paths stopped at over 0.5 Å from the middle on that side, if the way from there has the same top. A barrier is the path's top over that landing, so it leaves out the energy to get away again afterwards. The binding energy is the free atom's and the empty sheet's, less that of the deepest minimum that counts, which needn't lie on the path. A height is over the sheet's middle plane, as that lies about the atom. The solid metal is rhombohedral Sb.", "doubts": ["Some of these results are doubtful; see the notes after them."], "empty_sheet": {"cell": "N36B35", "unstrained_lattice_constant_A": 2.499, "faces_are_alike": true, "widest_straight_channel_radius_to_the_nuclei_A": 1.56, "buckling_A": 0.51, "cell_moment_muB": {"r²SCAN+rVV10": 1.0, "HSE06+rVV10": 1.0, "rev-vdW-DF2": 1.0, "RPBE": 1.0}, "highest_filled_and_lowest_empty_level_from_the_upper_vacuum_eV": {"r²SCAN+rVV10": [-6.07, -4.8], "HSE06+rVV10": [-6.62, -4.47]}, "about": "This is the lowest form that was found from starts near the plain cut. One whose atoms have hopped to other sites could be lower.", "largest_move_as_the_opening_relaxed_A": 0.3}, "free_atom_moment_muB": {"r²SCAN+rVV10": 3.0, "HSE06+rVV10": 3.0, "rev-vdW-DF2": 3.0, "RPBE": 3.0}, "outcome": "In r²SCAN+rVV10 the opening holds the atom 8.0 eV more tightly than the perfect sheet does, so getting away costs more than passing.", "energies": {"barrier_from_above_eV": {"r²SCAN+rVV10": 6.55, "HSE06+rVV10": 6.55, "rev-vdW-DF2": 6.22, "RPBE": 6.15}, "binding_energy_eV": {"r²SCAN+rVV10": 8.17, "HSE06+rVV10": 8.63, "rev-vdW-DF2": 8.39, "RPBE": 7.52}, "top_over_the_free_atom_eV": {"r²SCAN+rVV10": -1.62, "HSE06+rVV10": -2.08, "rev-vdW-DF2": -2.18, "RPBE": -1.37}, "deepest_minimum_over_the_solid_metal_eV": {"r²SCAN+rVV10": -5.38}, "top_over_the_solid_metal_eV": {"r²SCAN+rVV10": 1.17}, "deepest_minimum_over_an_adatom_on_the_perfect_sheet_eV": {"r²SCAN+rVV10": -8.01, "HSE06+rVV10": -8.46, "rev-vdW-DF2": -8.22, "RPBE": -7.63}, "top_over_an_adatom_on_the_perfect_sheet_eV": {"r²SCAN+rVV10": -1.46, "HSE06+rVV10": -1.9, "rev-vdW-DF2": -2.01, "RPBE": -1.48}}, "agreement": {"barrier_from_above": "The 4 functionals span 0.40 eV (6% of r²SCAN+rVV10's value), and agree on the sign.", "binding_energy": "The 4 functionals span 1.11 eV (14% of r²SCAN+rVV10's value), and agree on the sign.", "top_over_the_free_atom": "The 4 functionals span 0.81 eV (50% of r²SCAN+rVV10's value), and agree on the sign."}, "rates": {"about": "log₁₀ of the passages a second of an atom at the upper landing, by Arrhenius's law with an assumed, and not calculated, attempt frequency of 10¹³ per second. It leaves out getting away on the far side, and the atom's leaving by easier ways.", "at_100_C": {"r²SCAN+rVV10": -75.5, "HSE06+rVV10": -75.5, "rev-vdW-DF2": -71.0, "RPBE": -70.1, "spread_in_decades": 5.4}, "at_400_C": {"r²SCAN+rVV10": -36.0, "HSE06+rVV10": -36.0, "rev-vdW-DF2": -33.6, "RPBE": -33.0, "spread_in_decades": 3.0}}, "landing_from_above": {"height_A": 1.44, "nearest_neighbours_A": {"N": [2.0, 2.0, 2.0]}, "guest_hirshfeld_moment_muB": 0.0, "guest_bader_charge_e": 1.69, "largest_move_of_a_sheet_atom_A": 0.98, "cell_moment_muB": {"r²SCAN+rVV10": 0.0, "HSE06+rVV10": 0.0, "rev-vdW-DF2": 0.0, "RPBE": 0.0}, "highest_filled_and_lowest_empty_level_from_the_upper_vacuum_eV": {"r²SCAN+rVV10": [-5.83, -1.43], "HSE06+rVV10": [-6.38, -1.3]}}, "top_of_the_path": {"height_A": -0.43, "nearest_neighbours_A": {"N": [1.98, 1.98, 1.98]}, "guest_hirshfeld_moment_muB": 0.21, "guest_bader_charge_e": 1.47, "largest_move_of_a_sheet_atom_A": 1.51, "cell_moment_muB": {"r²SCAN+rVV10": 0.0, "HSE06+rVV10": 0.0, "rev-vdW-DF2": 0.0, "RPBE": 0.0}, "highest_filled_and_lowest_empty_level_from_the_upper_vacuum_eV": {"r²SCAN+rVV10": [-3.41, -2.9], "HSE06+rVV10": [-3.82, -2.57]}, "energy_of_bending_the_sheet_alone_eV": 1.98}, "path": {"about": "From above to below, in r²SCAN+rVV10. Energies count from the landing from above, and the images' include the smearing's entropy.", "steps": [{"minimum_eV": 0.0, "height_A": 1.44, "nearest_neighbours_A": {"N": [2.0, 2.0, 2.0]}}, {"hop": "climbed", "top_eV": 6.55, "images_height_A": [1.44, 1.37, 1.19, 0.86, -0.43, -1.4, -1.44], "images_eV": [0.0, 0.29, 0.86, 1.67, 6.55, 0.42, 0.0], "images_cell_moment_muB": [0.0, 0.0, 0.0, 0.0, 0.0, 0.0, 0.0]}, {"minimum_eV": 0.0, "height_A": -1.44, "nearest_neighbours_A": {"N": [2.0, 2.0, 2.0]}}], "crosses_this_far_from_the_axis_A": 0.0}, "structures": {"about": "Cartesian positions in Å, from r²SCAN+rVV10, of the guest and of 24 of the sheet's atoms about its way.", "cell": [[14.996, 0.0, 0.0], [-7.498, 12.987, 0.0], [0.0, 0.0, 14.0]], "empty": ["N 1.34 -0.78 0.00", "B -1.26 2.16 0.10", "N 0.02 1.59 0.26", "N -1.25 3.62 0.09", "B 1.22 -2.18 0.00", "N 2.50 -2.89 0.01", "B 2.50 0.03 0.00", "N 3.75 -0.72 -0.01", "B 1.28 2.18 0.10", "N 2.52 1.46 0.01", "B 0.00 4.34 0.08", "N 1.26 3.63 0.08", "B 3.74 -2.16 0.00", "B 3.76 2.18 0.00", "N -3.76 -0.73 -0.09", "B -3.75 -2.17 -0.08", "N -2.51 -2.91 -0.08", "B -2.50 0.01 -0.10", "N -1.37 -0.81 -0.26", "B -3.75 2.16 0.00", "N -2.50 1.44 0.00", "B 0.00 -4.35 0.00", "B -1.25 -2.20 -0.10", "N -0.01 -2.91 -0.02"], "landing_from_above": ["Sb -0.01 0.00 1.87", "N 1.42 -0.82 0.73", "B -1.26 2.22 0.38", "N 0.00 1.64 0.73", "N -1.26 3.62 0.03", "B 1.29 -2.20 0.38", "N 2.51 -2.90 0.04", "B 2.55 -0.02 0.39", "N 3.77 -0.72 0.04", "B 1.26 2.22 0.38", "N 2.51 1.45 0.38", "B 0.00 4.33 -0.04", "N 1.26 3.62 0.03", "B 3.75 -2.17 -0.03", "B 3.75 2.16 0.12", "N -3.77 -0.72 0.01", "B -3.75 -2.17 -0.06", "N -2.51 -2.90 0.01", "B -2.55 -0.02 0.37", "N -1.42 -0.82 0.72", "B -3.75 2.16 0.11", "N -2.51 1.45 0.37", "B 0.00 -4.33 0.11", "B -1.29 -2.20 0.37", "N 0.00 -2.90 0.37"], "top_of_the_path": ["Sb 0.00 0.00 -1.08", "N 1.71 -0.99 -1.20", "B -1.28 2.33 -0.63", "N 0.00 1.98 -1.20", "N -1.27 3.67 -0.09", "B 1.38 -2.28 -0.63", "N 2.54 -2.94 -0.09", "B 2.66 -0.06 -0.63", "N 3.81 -0.73 -0.09", "B 1.28 2.33 -0.63", "N 2.50 1.44 -0.54", "B 0.00 4.36 0.04", "N 1.27 3.67 -0.09", "B 3.78 -2.18 0.04", "B 3.74 2.16 -0.16", "N -3.81 -0.73 -0.09", "B -3.78 -2.18 0.04", "N -2.54 -2.94 -0.09", "B -2.66 -0.06 -0.63", "N -1.71 -0.99 -1.20", "B -3.74 2.16 -0.16", "N -2.50 1.44 -0.54", "B 0.00 -4.31 -0.16", "B -1.38 -2.28 -0.63", "N 0.00 -2.89 -0.54"]}, "notes_on_the_results": {"doubts": ["The top is a crossing of two electronic states, and not a smooth saddle. Other functionals would put that crossing elsewhere, so their single points there are probably too low."]}, "run_times": ["relaxation with r²SCAN+rVV10 in our DFT code (2 atoms): 4 s on 8 vCPUs (AMD EPYC).", "starting structures, relaxed by the learned potential PET-MAD-S 1.6 (71 atoms): 75 s on 4 vCPUs (AMD EPYC).", "r²SCAN+rVV10 relaxations in our DFT code, with searches for lower electronic states, 17 runs (71 to 72 atoms): 56 to 225 s each on 16 vCPUs (AMD EPYC).", "a search for resting places and paths, by the learned potential PET-MAD-S 1.6 (72 atoms): 617 s on 8 vCPUs (AMD EPYC).", "r²SCAN+rVV10 climbing elastic band in our DFT code, with a search for lower electronic states at its top, 2 runs (72 atoms): 581 to 2,477 s each on 16 vCPUs (AMD EPYC, Intel Xeon).", "single points in our DFT code, with searches for lower electronic states, by r²SCAN+rVV10, rev-vdW-DF2, RPBE, 4 runs (1 to 72 atoms): 46 to 205 s each on 16 vCPUs (AMD EPYC).", "HSE06+rVV10 single point in our DFT code, started from r²SCAN+rVV10's, with searches for lower electronic states, 3 runs (71 to 72 atoms): 24 to 31 s each on one H200.", "single points in our DFT code, with searches for lower electronic states, by r²SCAN+rVV10 (71 atoms): 61 s on 16 vCPUs (AMD EPYC).", "HSE06+rVV10 single point in our DFT code, started from r²SCAN+rVV10's, with searches for lower electronic states (1 atoms): 23 s on one H100.", "r²SCAN+rVV10 relaxation of the solid metal in our DFT code (2 atoms): 12 s on 8 vCPUs (AMD EPYC)."]}